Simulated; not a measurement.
{"formula": "NaTcF5", "space_group": "C2/c", "property": "altermagnetism and spin splitting", "method": {"name": "r²SCAN", "program": "dft", "known_error": "Its classing of a given order agreed with a second analysis for all 137 antiferromagnets in our tests, and r²SCAN overstated the largest splitting by 40% in the one metal that we set against photoemission (Yang et al., arXiv:2405.12575)."}, "notes": ["These values belong to the calculated collinear order, which may well not be the real one, and another order would have others.", "The remaining notes are on the crystal's structure and ground state.", "r²SCAN can choose the wrong magnetic order, or give one to a crystal that really has none."], "caution": "Some of these results are doubtful; see the notes after them.", "structure": {"cell": {"a": 9.079, "b": 6.619, "c": 7.741, "beta": 115.23}, "sites": [["Na", "4e", 0, 0.4755, 0.25], ["Tc", "4a", 0, 0, 0], ["F", "4e", 0, 0.0711, 0.25], ["F", "8f", 0.0215, 0.2858, 0.9733], ["F", "8f", 0.2308, 0.0321, 0.6218]], "relaxed_in": "r²SCAN", "starting_structure": "a calculated one from the Alexandria database"}, "values": {"is_altermagnet": true, "largest_spin_moment_within_a_sphere_μB": 1.66, "wave_type": "d", "mean_splitting_in_the_top_1_eV_of_filled_states_eV": 0.013, "mean_splitting_in_the_bottom_1_eV_of_empty_states_eV": 0.009, "largest_splitting_in_those_filled_states_eV": 0.076, "is_clearly_below_other_sorts_of_order": false, "best_other_order_less_best_altermagnet_meV_per_magnetic_atom": 0.0}, "ground_state": {"method": "r²SCAN", "program": "dft", "energy_above_hull_meV_per_atom": 14, "magnetic_order": "antiferromagnetic"}, "notes_on_the_results": {"notes": ["In the calculated order, spins are opposed in all of the Tc–Tc pairs at 3.87 Å. The real crystal's pattern can be another.", "It is an altermagnet, of d-wave type. No translation or inversion takes one spin's atoms to the other's, but a twofold rotation does. So the two spins' bands are split, with a sign that changes across two surfaces through Γ. Of the orders that were searched, the best that isn't an altermagnet lies within 0.5 meV per Tc of it, which is too close to rank. That compares the best order of each sort on the structure and k-points of the search's rougher runs, and so leaves out what each gains by relaxing. The two oppose about the same shares of the near pairs of spins, so a list of orders by those shares may show them as one. An order that alternates from cell to cell is no altermagnet. For each of the 5 distinct ways to double the cell, the one that is most like this order was also run, with no atom moved from this order's own relaxed structure. The lowest of those, which alternates across the (100) planes, lies within 0.5 meV per Tc of it, which is too close to rank. The energy that is given for the best other order counts the lowest of the doubled cells too.", "The splittings leave out spin–orbit coupling, and are between each band and the same band of the other spin at its k-point. A mean splitting is over a mesh of 1,009 k-points that is skewed to keep off the planes where symmetry allows no splitting. The largest splitting found in the top 1 eV of the filled states is 0.076 eV, between −0.11 and −0.04 eV from the valence top, at the zone-boundary point k = (0.5, 0.5, 0). Bands are paired in order of energy, which understates a splitting where they cross. Here k is in the reciprocal axes of the conventional cell.", "The remaining notes are on the crystal's structure and ground state.", "Without a U, the gap in r²SCAN of a compound with moments on an open d shell can be several times too narrow."]}, "run_times": {"this_property": ["r²SCAN single point with band energies (14 atoms, 192 k-points, bands at 504 k-points, spin-polarised): 44 s on 16 vCPUs (Intel Xeon).", "r²SCAN single point, 6 runs (spin-polarised): from 15 s (14 atoms, 120 k-points) to 47 s (28 atoms, 60 k-points) on 16 vCPUs (Intel Xeon), summing to 2.5 min.", "Together these used 52 vCPU-minutes."]}}